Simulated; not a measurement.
{"formula": "ZnAlF6", "space_group": "R-3", "property": "electric field gradients and quadrupole couplings", "method": {"name": "r²SCAN", "program": "dft", "known_error": "In our tests on 74 crystals, none a known magnet or with a U, 83 quadrupole couplings lay typically 10% from the measured ones, but small ones can be far off, and in four salts with nearly degenerate d orbitals Fe's Mössbauer splittings were mostly 1.6 to 3 times too large."}, "notes": ["The gradients are for atoms at rest. Vzz is the tensor's principal value of largest size. A coupling is the size of eQVzz/h, for the isotope's tabulated quadrupole moment Q (Stone, IAEA, INDC(NDS)-0833, 2021).", "The gradients are those of the magnetic state, whose order, uneven filling of the orbitals or slight distortion can give a site a gradient or an asymmetry that the structure's symmetry forbids. Where it makes a site's atoms differ, the largest is given. An NQR line leaves out the hyperfine field of that order, which would split it.", "The remaining notes are on the crystal's structure and ground state.", "Without a U, r²SCAN can turn an insulating oxide or halide with moments into a metal.", "r²SCAN can give a metal moments that are too large, or that the real one lacks, and can choose the wrong order."], "caution": "Some of these results are doubtful; see the notes after them.", "values": {"sites": {"Zn": {"Vzz_1e21_V_per_m2": -0.09, "asymmetry": 0.0, "isotope": "67Zn", "quadrupole_coupling_size_MHz": 0.275, "highest_NQR_line_MHz": 0.082}, "Al": {"Vzz_1e21_V_per_m2": -0.05, "asymmetry": 0.0, "Vzz_axis": "along c", "isotope": "27Al", "quadrupole_coupling_size_MHz": 0.173, "highest_NQR_line_MHz": 0.052}, "F": {"Vzz_1e21_V_per_m2": 12.0, "asymmetry": 0.5}}}, "structure": {"cell": {"a": 4.836, "c": 13.038}, "sites": [["Zn", "3a", 0, 0, 0], ["Al", "3b", 0, 0, 0.5], ["F", "18f", 0.015, 0.3772, 0.2463]], "relaxed_in": "r²SCAN", "starting_structure": "a calculated one from the Alexandria database"}, "ground_state": {"method": "r²SCAN", "program": "dft", "energy_above_hull_meV_per_atom": 101, "magnetic_order": "ferromagnetic"}, "notes_on_the_results": {"notes": ["By Löwdin's projections, Al's p orbital along the axis of Vzz holds 0.36 electrons, and the two across it 0.36 each on average. These counts move charge from anions to cations, so they compare only between sites with like neighbours, and to about 0.03 electron. In our tests an imbalance of under 0.2 electron followed the gradient poorly.", "At Zn and F, a coarser mesh of k-points may change the gradient by up to a quarter, or by 0.04 × 10²¹ V/m² where it is small.", "The remaining notes are on the crystal's structure and ground state.", "The Zn ions lie on a symmetry axis and, by a rough count from the net moment, may have their d level partly filled. Uniform strains that split it led to no clearly lower state, but no run started from a Jahn–Teller distortion that alternates from ion to ion. So r²SCAN could have missed a gap that needs such a distortion, or an order of the orbitals or charges."]}, "run_times": {"this_property": ["r²SCAN single point with electric field gradients, 2 runs (8 atoms, spin-polarised): 44 s (17×17×17 k-mesh) and 47 s (13×13×13 k-mesh) on 16 vCPUs.", "r²SCAN single point (8 atoms, 1,200 k-points, spin-polarised): 29 s on 16 vCPUs (Intel Xeon).", "Together these used 32 vCPU-minutes."]}}